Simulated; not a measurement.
{"material": "amorphous SiO₂/largely crystalline HfO₂ with an oxide layer of 50% Al and 50% W", "family": "dipole layers between amorphous silica and largely crystalline hafnia", "design": {"dopant": "Al", "codopant": "W", "share": 50}, "added_cations_1e14_per_cm2": {"Al": 3.63, "W": 3.63}, "method": "Learned potentials made this structure. NEP89 quenched the two films, and PET-MAD relaxed them, and then, with every mass set to 25 u, melted the middle of the stack at 5000 K, held it at 3200 K for 4.5 ps, cooled it to 1400 K in 9 ps and then to 100 K, and relaxed it. r²SCAN at 500 eV (PAW, Γ point, dipole correction) then relaxed it for up to 12 steps, towards 0.12 eV/Å. Atoms tagged 0 stayed where the potentials put them, and those tagged 2 moved as one body. The undoped stacks' and crystalline oxides' values were calculated beforehand in the DFT code, with the same PAW files. A threshold shift is the vacuum step of a blank, which is the same stack with a layer of HfO₂, less this stack's.", "check_against_measurements": "This method missed its check: for six elements, differences between mean shifts were 0.32 V off, where 0.25 was allowed and predicting no change gives 0.44. That supports a large change's direction, and not its size. The other quantities are unchecked. Measured with Al alone, in other stacks: +40 mV for each 10¹⁴/cm² (Suarez-Segovia et al., IEEE Electron Device Letters), and +0.12 V for 0.56 nm of its oxide (Zheng et al., IEEE Transactions on Electron Devices, 2022). No measured shift was compared for W.", "limits": "There is no silicon channel, gate metal or fixed charge, and the layer was put at the interface by hand. The potentials have no explicit long-range electrostatics. PET-MAD's energies favour large dipoles more than r²SCAN's do, so it probably exaggerates differences between layers. The slab's free faces can set its gap. The melt's height is fixed by an assumed volume for each oxide, which the added thickness mostly repeats.", "note": "This is one small glass. Its step scatters from glass to glass by 0.6 to 1.2 V, depending on the layer, so only the mean of many is a prediction. A state's shares are as the DFT code divides it among the atoms, and another division would give other shares.", "zero_of_the_shifts": "The blank only adds HfO₂ to HfO₂, which should shift nothing, yet its vacuum step lies 0.26 ± 0.05 V from that of the stack with no layer, for an unknown cause. So the zero of these shifts is unsure by about that much, and those from the blank were mostly more negative than the measured ones.", "threshold_shift_of_all_cells_V": {"mean": 0.095, "standard_error": 0.073, "cells": 124, "mean_from_the_stack_with_no_layer": 0.362}, "r2SCAN": {"vacuum_step_hafnia_less_silica_eV": -1.663, "slab_gap_eV": 3.154, "highest_filled_state_shares": {"Si": 0.04, "O": 0.95, "Hf": 0.0, "Al": 0.01, "W": 0.0}, "lowest_empty_state_shares": {"Si": 0.01, "O": 0.42, "Hf": 0.03, "Al": 0.0, "W": 0.55}, "threshold_shift_V": -0.12, "largest_force_left_eV_per_angstrom": 0.216, "dopants": {"Al": {"effective_coordination_number": 4.33, "oxygen_bond_angstrom": 1.799, "share_of_its_oxygens_on_Si": 0.23, "share_of_its_oxygens_on_Hf": 0.54}, "W": {"effective_coordination_number": 4.3, "oxygen_bond_angstrom": 1.811, "share_of_its_oxygens_on_Si": 0.24, "share_of_its_oxygens_on_Hf": 0.47}}, "Si_O_Si_bridges": 44, "oxygens_on_one_Si": 8, "O_O_bonds": 0}, "structure_from_the_learned_potentials": {"cell_angstrom": [10.5, 10.5, 30.0], "elements": "Si Si Si O O Si O Si O O O O O Si O Si O Si O O O Si O O Si O O O O O Si Si Si O Si Si O Si O O O O Si O Si O O O O O Si Si O O O Si Si O O O Si O O Si O O O O O O O O O O Hf O Hf Hf Hf O O Hf O O O O O O Hf Hf O Hf Hf O O Hf Hf O O Hf Hf Hf O O O Hf O Hf O Hf Hf O O O O O Hf O O Hf O O O O O O O O O O Hf O O O O O Hf O O Hf O O O Hf O O O O O O Al O W O W O O O W Al Al O O Al W O O O O O", "tags": "01111111100001010101110111110010001100111110011111000000000100001001011121112222112112211221212212122121211122121112112211112121121122212122222111111111111111111111111111", "positions_angstrom": [[6.223, 4.49, 6.72], [6.166, 4.57, 9.787], [8.224, 2.555, 10.837], [4.042, 2.903, 12.269], [9.139, 10.423, 12.947], [1.079, 5.578, 11.095], [0.762, 5.035, 9.615], [9.918, 6.221, 13.609], [10.303, 5.673, 12.109], [4.187, 0.811, 6.07], [7.568, 8.087, 6.171], [6.368, 3.982, 8.248], [7.666, 4.291, 5.972], [4.517, 7.138, 12.653], [9.73, 7.758, 7.652], [4.31, 1.324, 12.255], [4.166, 2.169, 8.264], [4.688, 0.435, 14.931], [9.373, 4.705, 7.907], [8.465, 2.478, 12.445], [4.248, 9.429, 14.906], [2.5, 9.46, 12.72], [4.89, 8.663, 6.525], [9.491, 7.792, 13.568], [10.09, 9.112, 12.855], [6.783, 6.043, 10.184], [8.532, 5.534, 14.236], [6.747, 9.101, 10.684], [3.679, 10.112, 8.363], [10.27, 10.38, 7.38], [7.275, 10.264, 9.636], [9.988, 9.17, 8.394], [6.169, 7.696, 6.98], [6.127, 0.39, 8.545], [6.228, 7.609, 10.187], [3.798, 4.375, 11.67], [9.416, 6.224, 5.623], [9.2, 7.764, 6.118], [9.515, 3.14, 10.061], [2.193, 4.55, 11.614], [3.173, 8.013, 12.97], [10.282, 8.744, 11.281], [1.207, 8.548, 10.508], [8.571, 9.499, 9.071], [10.389, 3.931, 8.919], [4.901, 7.493, 11.101], [7.839, 1.061, 10.407], [6.944, 3.507, 10.706], [1.682, 7.032, 10.752], [5.794, 0.629, 16.099], [9.216, 4.729, 6.276], [3.746, 9.859, 6.743], [6.428, 7.874, 8.604], [5.076, 3.48, 6.115], [2.205, 9.547, 6.202], [0.645, 10.102, 6.047], [0.906, 2.618, 6.377], [0.977, 9.071, 9.014], [0.717, 1.18, 5.575], [4.593, 4.531, 10.246], [3.995, 2.358, 6.644], [5.842, 6.102, 6.682], [2.51, 2.918, 6.251], [4.596, 0.791, 9.026], [4.584, 0.911, 10.675], [0.59, 2.769, 7.997], [10.373, 3.712, 5.7], [2.309, 9.523, 11.105], [10.183, 8.895, 5.352], [5.522, 7.413, 13.847], [3.099, 0.45, 12.897], [4.267, 5.524, 12.694], [9.948, 4.734, 22.826], [5.346, 1.048, 13.518], [8.255, 4.82, 19.301], [1.208, 8.602, 20.92], [1.199, 0.599, 23.119], [6.448, 8.507, 24.216], [2.944, 3.261, 24.218], [6.448, 9.981, 22.827], [4.684, 6.141, 21.075], [10.069, 2.356, 20.507], [6.447, 2.009, 22.634], [1.283, 0.84, 20.98], [4.485, 8.357, 17.307], [4.696, 1.964, 24.591], [1.198, 1.969, 24.591], [4.735, 1.022, 21.014], [6.441, 2.183, 20.402], [9.947, 3.263, 24.219], [2.949, 9.984, 22.833], [9.892, 7.557, 20.563], [6.444, 3.259, 24.218], [9.906, 6.145, 19.147], [1.198, 7.217, 24.592], [9.951, 8.512, 24.22], [4.77, 9.718, 18.725], [2.948, 2.011, 22.633], [6.238, 0.783, 18.828], [4.697, 0.597, 23.118], [4.695, 5.846, 23.112], [8.125, 10.049, 19.264], [6.451, 7.257, 22.629], [6.363, 5.818, 19.183], [8.193, 1.964, 24.59], [1.257, 9.946, 19.396], [3.431, 5.955, 18.941], [3.017, 2.081, 20.413], [8.198, 7.214, 24.585], [1.197, 5.85, 23.116], [6.484, 7.453, 20.504], [1.194, 4.411, 24.645], [9.823, 0.255, 15.307], [8.471, 0.746, 17.474], [4.687, 3.43, 20.152], [4.696, 4.405, 24.64], [1.086, 4.9, 19.092], [1.063, 9.425, 13.472], [9.954, 2.013, 22.635], [2.948, 8.51, 24.218], [3.078, 0.525, 18.995], [8.178, 0.869, 20.801], [4.634, 8.602, 20.389], [8.232, 3.399, 20.791], [8.196, 4.407, 24.641], [8.168, 6.128, 20.974], [9.95, 9.984, 22.832], [9.883, 9.022, 19.094], [9.982, 3.673, 18.904], [6.447, 4.731, 22.826], [2.918, 7.379, 20.565], [6.659, 8.75, 18.86], [4.699, 7.212, 24.585], [2.946, 7.261, 22.632], [9.958, 7.263, 22.632], [3.327, 6.81, 15.796], [8.196, 5.846, 23.114], [1.32, 6.044, 20.838], [2.944, 4.733, 22.83], [8.197, 0.596, 23.118], [4.7, 9.654, 24.643], [8.196, 9.656, 24.644], [1.2, 9.659, 24.648], [6.853, 2.075, 16.92], [1.337, 3.384, 20.64], [2.456, 8.337, 18.783], [2.711, 4.112, 15.623], [8.382, 5.297, 17.131], [0.202, 2.348, 13.9], [0.654, 5.928, 14.561], [4.817, 5.098, 19.642], [4.704, 2.816, 17.14], [7.383, 5.474, 15.714], [0.999, 9.953, 17.227], [9.191, 1.581, 13.898], [6.457, 3.982, 15.75], [0.954, 2.143, 16.568], [3.355, 1.308, 15.53], [3.007, 2.728, 16.675], [1.941, 5.739, 15.647], [3.057, 7.157, 17.565], [6.314, 6.826, 16.108], [8.205, 2.239, 15.281], [4.808, 7.845, 15.463], [10.384, 0.769, 16.935], [7.048, 3.208, 18.602], [10.408, 1.05, 18.938], [1.534, 5.96, 17.353], [2.436, 3.182, 18.402], [8.144, 8.636, 20.854]]}, "structure_after_r2SCAN": {"cell_angstrom": [10.5, 10.5, 30.0], "elements": "Si Si Si O O Si O Si O O O O O Si O Si O Si O O O Si O O Si O O O O O Si Si Si O Si Si O Si O O O O Si O Si O O O O O Si Si O O O Si Si O O O Si O O Si O O O O O O O O O O Hf O Hf Hf Hf O O Hf O O O O O O Hf Hf O Hf Hf O O Hf Hf O O Hf Hf Hf O O O Hf O Hf O Hf Hf O O O O O Hf O O Hf O O O O O O O O O O Hf O O O O O Hf O O Hf O O O Hf O O O O O O Al O W O W O O O W Al Al O O Al W O O O O O", "tags": "01111111100001010101110111110010001100111110011111000000000100001001011121112222112112211221212212122121211122121112112211112121121122212122222111111111111111111111111111", "positions_angstrom": [[6.223, 4.49, 6.72], [6.358, 4.592, 9.789], [8.338, 2.514, 10.881], [4.256, 2.988, 12.325], [9.51, 10.4, 13.181], [1.367, 5.624, 10.926], [0.751, 5.092, 9.554], [10.722, 6.27, 13.675], [10.807, 5.804, 12.134], [4.187, 0.811, 6.07], [7.568, 8.087, 6.171], [6.368, 3.982, 8.248], [7.666, 4.291, 5.972], [4.792, 7.142, 12.614], [9.73, 7.758, 7.652], [4.625, 1.433, 12.218], [4.166, 2.169, 8.264], [5.66, 0.617, 14.76], [9.373, 4.705, 7.907], [8.681, 2.389, 12.473], [5.391, 9.579, 14.754], [2.87, 9.552, 12.646], [4.89, 8.663, 6.525], [10.118, 7.785, 13.8], [10.5, 9.129, 12.98], [7.028, 6.058, 10.14], [9.455, 5.408, 14.301], [6.782, 9.098, 10.69], [3.679, 10.112, 8.363], [10.27, 10.38, 7.38], [7.277, 10.276, 9.638], [9.988, 9.17, 8.394], [6.169, 7.696, 6.98], [6.127, 0.39, 8.545], [6.359, 7.582, 10.171], [3.987, 4.43, 11.679], [9.416, 6.224, 5.623], [9.2, 7.764, 6.118], [9.612, 3.104, 10.087], [2.428, 4.508, 11.331], [3.615, 8.186, 13.034], [10.573, 8.737, 11.404], [1.413, 8.586, 10.477], [8.571, 9.499, 9.071], [10.389, 3.931, 8.919], [5.009, 7.367, 11.015], [7.872, 1.052, 10.428], [7.11, 3.526, 10.733], [1.976, 7.074, 10.562], [6.919, 0.948, 15.723], [9.216, 4.729, 6.276], [3.746, 9.859, 6.743], [6.428, 7.874, 8.604], [5.076, 3.48, 6.115], [2.205, 9.547, 6.202], [0.645, 10.102, 6.047], [0.906, 2.618, 6.377], [0.977, 9.071, 9.014], [0.717, 1.18, 5.575], [4.824, 4.614, 10.307], [3.995, 2.358, 6.644], [5.842, 6.102, 6.682], [2.51, 2.918, 6.251], [4.596, 0.791, 9.026], [4.696, 1.003, 10.639], [0.59, 2.769, 7.997], [10.373, 3.712, 5.7], [2.558, 9.552, 11.049], [10.183, 8.895, 5.352], [6.039, 7.311, 13.571], [3.526, 0.483, 12.924], [4.257, 5.599, 12.766], [11.106, 5.009, 22.72], [5.887, 1.225, 13.24], [9.385, 5.058, 19.237], [2.353, 8.88, 20.806], [2.357, 0.874, 23.014], [7.606, 8.782, 24.11], [4.102, 3.536, 24.113], [7.606, 10.256, 22.721], [5.817, 6.396, 20.968], [11.209, 2.594, 20.396], [7.606, 2.284, 22.528], [2.426, 1.089, 20.86], [5.55, 8.501, 17.173], [5.854, 2.239, 24.486], [2.356, 2.244, 24.486], [5.883, 1.282, 20.912], [7.575, 2.421, 20.298], [11.106, 3.538, 24.113], [4.107, 10.259, 22.727], [11.033, 7.826, 20.46], [7.603, 3.534, 24.112], [11.047, 6.39, 19.082], [2.356, 7.492, 24.486], [11.109, 8.787, 24.115], [5.873, 9.873, 18.557], [4.106, 2.286, 22.527], [7.328, 0.987, 18.672], [5.856, 0.872, 23.012], [5.854, 6.12, 23.006], [9.223, 10.266, 19.148], [7.609, 7.532, 22.524], [7.479, 6.048, 19.101], [9.352, 2.239, 24.484], [2.382, 10.197, 19.251], [4.527, 6.174, 18.845], [4.154, 2.314, 20.301], [9.357, 7.489, 24.479], [2.355, 6.125, 23.01], [7.608, 7.69, 20.398], [2.352, 4.686, 24.539], [10.851, 0.644, 15.177], [9.571, 0.962, 17.39], [5.813, 3.679, 20.058], [5.854, 4.68, 24.534], [2.206, 5.13, 19.024], [1.483, 9.532, 13.462], [11.112, 2.288, 22.529], [4.107, 8.784, 24.113], [4.222, 0.72, 18.879], [9.308, 1.114, 20.663], [5.747, 8.84, 20.257], [9.366, 3.648, 20.724], [9.354, 4.682, 24.535], [9.302, 6.394, 20.875], [11.108, 10.259, 22.726], [11.004, 9.285, 18.993], [11.098, 3.918, 18.816], [7.605, 5.006, 22.721], [4.035, 7.631, 20.455], [7.77, 8.951, 18.733], [5.857, 7.487, 24.479], [4.105, 7.536, 22.526], [11.117, 7.538, 22.527], [4.274, 7.01, 15.677], [9.355, 6.121, 23.008], [2.46, 6.305, 20.76], [4.103, 5.008, 22.724], [9.356, 0.87, 23.013], [5.858, 9.929, 24.538], [9.354, 9.931, 24.538], [2.358, 9.934, 24.543], [7.863, 2.252, 16.878], [2.466, 3.633, 20.566], [3.517, 8.534, 18.647], [3.847, 4.287, 15.56], [9.386, 5.646, 17.13], [0.755, 2.411, 13.266], [1.564, 6.016, 14.494], [5.928, 5.341, 19.544], [5.748, 2.866, 17.14], [8.339, 5.654, 15.732], [2.07, 10.207, 17.058], [9.806, 1.698, 13.785], [7.352, 4.223, 15.893], [2.025, 2.441, 16.441], [4.363, 1.42, 15.502], [4.06, 2.882, 16.615], [2.941, 5.869, 15.518], [4.102, 7.332, 17.441], [7.35, 7.122, 15.762], [9.192, 2.571, 15.263], [5.76, 7.956, 15.228], [11.462, 1.04, 16.802], [8.17, 3.432, 18.538], [11.573, 1.329, 18.797], [2.601, 6.094, 17.249], [3.526, 3.369, 18.343], [9.262, 8.887, 20.739]]}, "run_times": ["melt and quench of 2 cells with the learned potential PET-MAD, 64 runs (170 atoms): 2,884 to 5,459 s each on 4 vCPUs (AMD EPYC).", "r²SCAN relaxation, 127 runs (170 atoms): 126 to 1,342 s each on 16 vCPUs (AMD EPYC, Intel Xeon).", "HSE06 single point, 4 runs (170 atoms): 478 to 1,537 s each on 16 vCPUs (AMD EPYC, Intel Xeon)."]}